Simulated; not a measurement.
{"formula": "Mn2Ni3Al", "space_group": "P-3m1", "property": "Bader charges", "method": {"name": "r²SCAN, with Bader's analysis of the density", "program": "our DFT code", "known_error": "In our tests on over 100 crystals, our DFT code's and VASP's mean charges of an element differed by 0.01 e in the median, and by about 0.3 e at most, in perchlorates, where our DFT code's match a calculation with all the electrons."}, "notes": ["Sites are numbered by element in the order of the structure's list, and are given only where an element's atoms differ by 0.05 e or more.", "A Bader charge is not an oxidation state: in a salt it's usually smaller, and in an alloy it also counts how the atoms share the space.", "Our own script averages the atoms' charges, and gives any maximum of the density on a bond between two like atoms of a non-metal or metalloid to those atoms.", "Electrons between the atoms, as in an electride, count as an atom's unless the density has a maximum there.", "The remaining notes are on the crystal's structure and ground state.", "r²SCAN can give a metal moments that are too large, or that the real one lacks, and can choose the wrong order.", "r²SCAN's large moments on Mn made several metals' volumes over 5% too large in our tests."], "values": {"mean_charges_e": {"Mn": 0.58, "Ni": -0.97, "Al": 1.73}, "charges_of_unlike_sites_e": {"Ni1": -1.03, "Ni2": -1.16, "Ni3": -0.71}, "mean_basin_volumes_Å3": {"Mn": 10.9, "Ni": 14.8, "Al": 6.5}}, "structure": {"cell": {"a": 4.09, "c": 10.042}, "sites": [["Mn", "1a", 0, 0, 0], ["Mn", "1b", 0, 0, 0.5], ["Mn", "2d", "1/3", "2/3", 0.1688], ["Ni", "2c", 0, 0, 0.2514], ["Ni", "2d", "1/3", "2/3", 0.4179], ["Ni", "2d", "1/3", "2/3", 0.9164], ["Al", "2d", "1/3", "2/3", 0.6657]], "relaxed_in": "r²SCAN", "starting_structure": "a calculated one from the Alexandria database"}, "ground_state": {"method": "r²SCAN", "program": "our DFT code", "energy_above_hull_meV_per_atom": 11, "magnetic_order": "ferromagnetic"}, "run_times": {"this_property": ["Our DFT code, r²SCAN single point with Bader charges (12 atoms, 576 k-points, spin-polarised): 36 s on 16 vCPUs (AMD EPYC)."]}}